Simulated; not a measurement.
{"formula": "PdPt2Cu5", "space_group": "I4/mmm", "property": "orbital make-up of the electronic states", "method": {"name": "r²SCAN, with Löwdin's projections of the states", "program": "our DFT code", "known_error": "In our tests on 61 crystals, our DFT code and VASP agreed within 0.05 eV on a centre and 1 point on a share nine times in ten, but another choice of orbitals often changes a share by 10 to 60% of itself, and typically moves a centre by 0.1 eV, or by 0.3 for an early metal's d and 0.7 for a metal's p."}, "notes": ["Our DFT code projects the states on free atoms' orbitals, made orthogonal by Löwdin's method, and our own script averages over energy, so counts and shares are approximate.", "A shell's centre is the mean energy of the middle 80% of its filled states, over all its element's atoms, and its marks are the means around their 10% and 90% points. Its count includes its share of the bonds, so a formally empty shell has one too.", "Energies are from the Fermi level, and states are counted down to −12 eV. A shell may have gaps between its marks, so its centre is a mean and needn't be a level. Weight in a distant band can pull a mark far out, and the centre too.", "Densities of states are of both spins, and are converged to about 5%, except beside narrow peaks and in dips. Those at the Fermi level are averaged over about 0.1 eV, so beside a steep edge they take in its tail.", "The rest of the states lies in shells that aren't named, such as most elements' outer s, or in no orbital, as between the atoms. Most metals' empty p shells aren't projected on, so their neighbours' counts and shares take in part of that weight.", "These states are calculated without spin–orbit coupling, which would split Pt 5d."], "structure": {"cell": {"a": 5.956, "c": 5.837}, "sites": [["Pd", "2a", 0, 0, 0], ["Pt", "4c", 0, 0.5, 0], ["Cu", "2b", 0, 0, 0.5], ["Cu", "8f", 0.25, 0.25, 0.25]], "relaxed_in": "r²SCAN", "starting_structure": "a calculated one from the Alexandria database"}, "values": {"filled_shells": {"Pd 4d": {"electrons_per_atom": 9.5, "centre_eV": -2.74, "lower_mark_eV": -4.9, "upper_mark_eV": -0.8}, "Pt 5d": {"electrons_per_atom": 9.2, "centre_eV": -3.12, "lower_mark_eV": -5.3, "upper_mark_eV": -0.7}, "Cu 3d": {"electrons_per_atom": 9.8, "centre_eV": -2.35, "lower_mark_eV": -4.2, "upper_mark_eV": -1.1}}, "states_at_the_fermi_level_per_eV_per_atom": 0.28, "mean_states_per_eV_per_atom_in_ranges_from_the_fermi_level": {"−1.5 to 0 eV": 1.65, "−0.3 to 0 eV": 0.53, "0 to 0.3 eV": 0.23, "0 to 1.5 eV": 0.28}, "shares_at_the_fermi_level_percent": {"Cu 3d": 32, "Pt 5d": 29, "Pd 4d": 8, "the rest": 31}, "states_at_the_fermi_level_per_eV_per_atom_of_its_element": {"Pd 4d": 0.17, "Pt 5d": 0.32, "Cu 3d": 0.14}}, "ground_state": {"method": "r²SCAN", "program": "our DFT code", "energy_above_hull_meV_per_atom": 17, "magnetic_order": "none"}, "notes_on_the_results": {"notes": ["Within 1.5 eV of the Fermi level the density of states, per eV and atom and averaged over about 0.1 eV, is highest (3.83) at the lower end of that range. Within 1.5 eV of the Fermi level it is lowest (0.23) at +0.10 eV."]}, "run_times": {"this_property": ["Our DFT code, r²SCAN single point with density of states (8 atoms, 9×9×9 k-mesh, 16×16×16 k-mesh for the density of states): 21 s on 16 vCPUs (AMD EPYC)."]}}